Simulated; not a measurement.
{"material": "amorphous Ta₅₄Lu₃₅Al₁₁ oxide", "family": "amorphous high-κ oxides", "design": {"base": "Ta", "second": "Lu", "second_percent": 35, "third": "Al", "third_percent": 11, "fourth": null, "fourth_percent": 0, "nitrogen": 0}, "nominal_atomic_percent": {"Al": 3.62, "Lu": 11.51, "O": 67.11, "Ta": 17.76}, "method": "One cell of this glass, which learned potentials quenched from the melt and DFT then relaxed. One cell's values scatter about the glass's. Springs kept the hot anions from pairing. So fast a quench leaves more disorder than a real glass has, and the composition may really crystallise or unmix. VASP then calculated the cells in r²SCAN+rVV10 at one k-point, without spin. A learned potential proposes how the ions follow a strain or a field, and directions in which it slides are pinned. That can leave one cell's modulus a fifth too high. The moduli are Voigt's averages, an upper bound. Neighbours are counted within 1.32 times the cation's usual distance to its three nearest anions, and their means are over the cations. The mean bond length averages each kind of bond's median. The formation energy is from the elements' crystals and molecules, with no correction. The electrons' responses are plain r²SCAN's. The spectrum is of independent electrons on a finer mesh, with the empty bands raised by HSE06's shift. Tauc's line is fitted where α is 30,000 to 200,000 per cm, and no gap is given where it ends well below the cells' lowest transitions. The index is at 633 nm, from ε∞ in a finite field, with that spectrum's dispersion.", "check_against_measurements": {"summary": "Against measurements on dense films and bulk glasses of oxides and oxynitrides, this method's mean error, and its root-mean-square error in a change, were: density 1% low and 5% (45 cases); Young's modulus 18% low and 21% (29 cases); index 1% high and 3% (34 cases); dielectric constant κ 3% low and 37% (76 cases); Tauc gap 13% low and 23% (31 cases, and 1 with no value). Over amorphous materials of all sorts, they were 1% high and 2% for 50 bond lengths, and 1% high and 13% for 53 coordination numbers. No formation energy or thermal conductivity was compared.", "properties": {"density": {"bar": "met", "least_change_taken_as_resolved": "12%"}, "Young's modulus": {"bar": "missed, with an error in a change of 21% (23% among films), against a bar of 11% and 64% for predicting no change", "least_change_taken_as_resolved": "26%"}, "refractive index": {"bar": "missed, with an error in a change of 4.1% among films, against a bar of 3.5% and 19% for predicting no change", "least_change_taken_as_resolved": "7%"}, "dielectric constant κ": {"bar": "missed, with an error in a change of 37% (45% among films), against a bar of 15% and 90% for predicting no change", "least_change_taken_as_resolved": "57%"}, "Tauc gap": {"bar": "missed, with an error in a change of 23%, against a bar of 9% and 39% for predicting no change", "least_change_taken_as_resolved": "26%"}, "mean bond length": {"bar": "missed, with an error in a change of 2.7% among films, against a bar of 2% and 22% for predicting no change", "least_change_taken_as_resolved": "4%"}, "mean coordination number": {"bar": "missed, with an error in a change of 13% (15% among films), against a bar of 10% and 69% for predicting no change", "least_change_taken_as_resolved": "17%"}}}, "atoms_in_the_cell": {"Al": 4, "Lu": 12, "O": 69, "Ta": 18}, "density_g_per_cm3": 7.827, "youngs_modulus_gpa": 115.131, "mean_coordination": 5.765, "mean_bond_length_angstrom": 2.077, "formation_energy_ev_per_atom": -3.301, "static_dielectric_constant": 16.089, "refractive_index": 2.01, "tauc_gap_ev": 5.081, "bulk_modulus_gpa": 85.12, "shear_modulus_gpa": 45.164, "electronic_dielectric_constant": 3.904, "hse06_gap_between_levels_at_gamma_ev": 4.751, "failures": [], "structure_from_the_learned_potential": {"cubic_cell_side_angstrom": 11.243, "positions_angstrom": {"Al": [[6.023, 2.764, 10.632], [6.57, 1.741, 2.331], [7.745, 4.304, 0.952], [8.21, 3.809, 3.856]], "Lu": [[11.181, 3.074, 4.89], [8.845, 5.287, 9.783], [1.267, 10.203, 8.506], [7.132, 10.678, 10.994], [8.196, 2.373, 8.326], [3.135, 2.897, 3.378], [10.166, 0.527, 10.59], [5.682, 1.52, 5.346], [7.034, 7.064, 1.774], [5.33, 5.737, 9.872], [2.277, 0.958, 10.928], [5.995, 8.534, 4.792]], "O": [[9.167, 6.133, 4.132], [5.172, 7.011, 0.645], [7.552, 0.377, 1.902], [7.243, 3.563, 9.69], [0.39, 7.891, 0.138], [4.818, 7.651, 8.657], [2.884, 6.691, 3.79], [1.758, 0.252, 6.823], [7.173, 6.478, 8.739], [4.733, 3.761, 4.983], [9.338, 7.157, 6.805], [2.625, 11.098, 1.64], [2.884, 9.098, 6.728], [9.348, 9.388, 4.603], [8.993, 4.474, 7.795], [2.071, 9.969, 10.626], [1.798, 4.166, 4.464], [7.019, 2.537, 3.798], [3.554, 1.346, 4.898], [7.172, 11.157, 4.646], [7.139, 5.329, 5.691], [6.248, 1.727, 7.473], [2.13, 2.945, 9.927], [2.986, 5.622, 9.936], [0.49, 4.897, 9.012], [3.56, 4.901, 1.868], [4.582, 9.998, 4.202], [11.009, 5.144, 5.708], [0.553, 7.738, 5.159], [0.362, 0.879, 0.924], [5.634, 1.14, 10.247], [5.452, 7.025, 3.257], [1.158, 1.854, 3.5], [6.802, 2.822, 0.983], [4.768, 7.074, 6.003], [5.96, 10.041, 9.104], [2.81, 2.531, 1.176], [0.238, 2.678, 7.029], [0.386, 6.016, 2.954], [5.023, 4.868, 7.77], [0.663, 0.936, 9.358], [9.445, 4.601, 0.652], [2.516, 7.179, 0.636], [10.031, 2.713, 9.611], [2.38, 6.118, 6.478], [9.115, 10.05, 0.64], [3.382, 0.347, 9.022], [5.424, 10.153, 1.056], [0.483, 9.57, 2.076], [3.389, 8.78, 2.197], [8.27, 0.681, 9.667], [10.666, 9.773, 9.833], [7.943, 8.667, 10.011], [4.927, 1.219, 2.68], [1.114, 4.998, 0.321], [7.308, 8.934, 2.99], [1.732, 10.597, 4.149], [9.245, 7.232, 1.335], [7.613, 4.98, 2.57], [9.879, 3.772, 3.12], [7.002, 8.693, 6.742], [10.035, 0.299, 3.31], [10.242, 6.868, 9.805], [10.924, 9.668, 7.139], [4.685, 3.857, 10.733], [4.727, 11.079, 6.638], [7.133, 5.627, 11.237], [8.962, 3.454, 5.434], [1.834, 7.702, 8.805]], "Ta": [[5.119, 0.361, 8.45], [6.705, 8.256, 8.479], [10.308, 8.511, 5.912], [9.787, 8.515, 10.916], [9.162, 5.334, 6.141], [8.297, 10.524, 3.365], [3.908, 6.799, 2.062], [0.464, 2.955, 8.816], [1.436, 6.024, 4.699], [2.825, 4.12, 0.127], [3.216, 7.463, 7.468], [5.312, 5.218, 6.028], [1.109, 6.349, 10.191], [0.567, 0.221, 2.717], [9.907, 5.638, 2.427], [4.298, 10.598, 2.395], [2.902, 10.925, 5.578], [1.855, 8.994, 0.947]]}}, "structure_relaxed_by_dft": {"cubic_cell_side_angstrom": 11.17, "positions_angstrom": {"Al": [[5.99, 2.735, 10.504], [6.49, 1.761, 2.27], [7.74, 4.267, 0.941], [8.168, 3.761, 3.827]], "Lu": [[11.092, 3.003, 4.873], [8.887, 5.177, 9.71], [1.209, 10.125, 8.449], [7.049, 10.585, 10.916], [8.179, 2.357, 8.15], [3.142, 2.891, 3.347], [10.053, 0.581, 10.572], [5.655, 1.479, 5.268], [6.998, 6.985, 1.752], [5.37, 5.672, 9.771], [2.293, 0.933, 10.83], [6.043, 8.55, 4.773]], "O": [[9.109, 6.085, 4.119], [5.136, 6.906, 0.643], [7.465, 0.42, 1.801], [7.152, 3.552, 9.515], [0.399, 7.823, 0.153], [4.824, 7.609, 8.642], [2.907, 6.607, 3.828], [1.675, 0.274, 6.754], [7.196, 6.43, 8.652], [4.72, 3.744, 4.878], [9.297, 7.121, 6.772], [2.572, 10.998, 1.643], [2.841, 9.059, 6.73], [9.299, 9.281, 4.455], [8.966, 4.432, 7.722], [2.069, 9.878, 10.555], [1.8, 4.108, 4.509], [6.982, 2.502, 3.741], [3.523, 1.325, 4.88], [7.118, 11.019, 4.5], [7.056, 5.359, 5.653], [6.197, 1.716, 7.403], [2.115, 2.937, 9.832], [2.958, 5.601, 9.849], [0.41, 4.887, 8.976], [3.535, 4.835, 1.877], [4.539, 9.938, 4.194], [10.936, 5.097, 5.679], [0.596, 7.694, 5.248], [0.37, 0.903, 0.922], [5.511, 1.115, 10.209], [5.449, 6.938, 3.284], [1.183, 1.842, 3.472], [6.764, 2.827, 0.922], [4.762, 7.157, 5.992], [5.909, 9.969, 9.031], [2.813, 2.49, 1.14], [0.119, 2.62, 7.015], [0.428, 6.003, 2.983], [4.971, 4.88, 7.655], [0.612, 0.947, 9.314], [9.448, 4.55, 0.671], [2.493, 7.101, 0.68], [9.917, 2.751, 9.617], [2.467, 6.024, 6.483], [9.017, 9.973, 0.783], [3.313, 0.325, 8.895], [5.34, 10.062, 1.03], [0.417, 9.499, 2.05], [3.366, 8.702, 2.227], [8.168, 0.694, 9.578], [10.569, 9.755, 9.845], [7.883, 8.626, 10.005], [4.865, 1.233, 2.653], [1.097, 4.958, 0.336], [7.251, 8.856, 2.877], [1.709, 10.487, 4.116], [9.226, 7.175, 1.36], [7.592, 4.934, 2.551], [9.846, 3.724, 3.12], [7.082, 8.709, 6.713], [9.957, 0.365, 3.301], [10.141, 6.884, 9.748], [10.726, 9.701, 7.098], [4.66, 3.831, 10.64], [4.712, 10.965, 6.575], [7.161, 5.581, 11.136], [8.859, 3.405, 5.422], [1.785, 7.686, 8.752]], "Ta": [[5.074, 0.36, 8.384], [6.718, 8.206, 8.427], [10.221, 8.495, 5.858], [9.722, 8.455, 10.914], [9.074, 5.329, 6.086], [8.278, 10.435, 3.186], [3.888, 6.736, 2.094], [0.425, 2.931, 8.784], [1.438, 5.96, 4.749], [2.816, 4.094, 0.126], [3.231, 7.425, 7.471], [5.211, 5.254, 5.908], [1.105, 6.32, 10.128], [0.569, 0.223, 2.703], [9.896, 5.587, 2.42], [4.254, 10.527, 2.396], [2.866, 10.834, 5.565], [1.839, 8.932, 0.97]]}}, "run_times": ["melt and quench on the learned potential PET-MAD-S 1.6 (with VASP's single points, to correct its pressure), 6 runs (98 to 103 atoms): 8,822 to 11,092 s each on 4 vCPUs (AMD EPYC, Intel Xeon).", "r²SCAN+rVV10 relaxation in VASP, 6 runs (98 to 103 atoms): 1,680 to 8,669 s each on 16 vCPUs (AMD EPYC).", "r²SCAN response to a field in VASP, 4 runs (98 to 103 atoms): 2,398 to 3,427 s each on 16 vCPUs (AMD EPYC).", "r²SCAN+rVV10 force constants in VASP, 4 runs (98 to 103 atoms): 662 to 852 s each on 16 vCPUs (AMD EPYC, Intel Xeon).", "r²SCAN+rVV10 elastic constants in VASP, 6 runs (98 to 103 atoms): 1,209 to 1,712 s each on 16 vCPUs (AMD EPYC, Intel Xeon).", "HSE06 levels in VASP, 4 runs (98 to 103 atoms): 411 to 1,072 s each on 16 vCPUs (AMD EPYC).", "r²SCAN optical spectrum in VASP, 4 runs (98 to 103 atoms): 854 to 1,341 s each on 16 vCPUs (AMD EPYC)."]}